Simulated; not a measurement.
{"formula": "NbSeCl3", "space_group": "P2/c", "property": "refractive index and optical absorption", "method": {"name": "r²SCAN+rVV10 by independent particles, moved to HSE06's gap, without excitons, local fields, phonons or spin–orbit coupling", "program": "dft", "known_error": "In our tests on 54 crystals with direct gaps over 1.2 eV, it missed the refractive index measured below the gap by 3% on average, while Abbe numbers were about a quarter too high, and absorption near the edge was often only half the measured."}, "notes": ["Local fields would lower the index and the absorption most for light polarised perpendicular to its chains.", "The onsets share the error of HSE06's gap. We have no test on such crystals, and in our tests on other compounds of early transition metals HSE06 was usually wider than the measured gap, mostly an edge of absorption, by 0.4 to 1.0 eV.", "Coordinates of k are in the reciprocal axes of the conventional cell."], "caution": "Some of these results are doubtful; see the notes after them.", "values": {"refractive_index_at_long_wavelengths": 2.34, "electronic_permittivity": 5.49, "refractive_index_at_589_nm": 2.59, "refractive_index_at_589_nm_by_polarisation": {"along b": 2.39, "at 38° from a": 2.5, "at 30° from c": 2.85}, "birefringence_at_long_wavelengths": 0.301, "birefringence_at_589_nm": 0.468, "abbe_number": null, "onset_of_direct_absorption_at_1_per_μm_eV": 2.17, "onset_above_band_gap_eV": 0.36, "onset_of_direct_absorption_at_10_per_μm_eV": 3.09, "direct_absorption_at_589_nm_per_μm": 0.28, "efficiency_of_an_ideal_solar_cell_0.5_μm_thick_by_direct_absorption_percent": 13.5}, "structure": {"cell": {"a": 6.255, "b": 6.715, "c": 11.932, "beta": 98.67}, "sites": [["Nb", "4g", 0.0732, 0.145, 0.1459], ["Se", "4g", 0.1719, 0.429, 0.3016], ["Cl", "4g", 0.1563, 0.1793, 0.5446], ["Cl", "4g", 0.2508, 0.0507, 0.8046], ["Cl", "4g", 0.3612, 0.2905, 0.0673]], "relaxed_in": "r²SCAN+rVV10", "starting_structure": "a measured one from the Crystallography Open Database"}, "ground_state": {"method": "r²SCAN+rVV10", "program": "dft", "energy_above_hull_meV_per_atom": 0, "magnetic_order": "none"}, "notes_on_the_results": {"notes": ["Every transition is moved up by 0.80 eV, which makes the least direct gap 1.94 eV, as in HSE06. The band gap in HSE06 is 1.81 eV, and without phonons nothing is absorbed between the two.", "The transition across r²SCAN+rVV10's least direct gap, at the zone-boundary point k = (0.5, 0.5, 0), is forbidden or nearly so: its Kane energy 2|p|²/m is under 0.01 eV. The first transition at that point whose mean Kane energy is 1 eV or more lies 2.54 eV higher.", "Some polarisation reaches 1 per μm at 2.13 eV, and at 2.22 eV all of them do, a spread of 0.09 eV. The first polarisation lies at 22° from a and the last at 4° from c, 72° apart.", "Up to 9 eV, the mean ε₂, smoothed, has peaks of 0.75 at 2.4 eV, 5.8 at 3.7 eV, 7.1 at 4.6 eV and 5.9 at 7.4 eV.", "Light of 589 nm lies above the direct gap, so the index there is the real part of a complex one, which we haven't tested and which can change fast with the wavelength. The mean index rises by 0.0323 from 656 to 486 nm, for an Abbe number of 49.2, which doesn't count, since the crystal absorbs at or near those wavelengths.", "Sunlight (AM1.5G) offers 19.4 mA/cm² above the band gap of 1.81 eV, of which a film 500 nm thick on a mirror, with no reflection at its front, absorbs 9.8 by direct transitions. With only the radiative loss of a perfect absorber with that gap, a film's efficiency would be 13.5%.", "The remaining notes are on the crystal's structure and ground state.", "At its size, the gap in r²SCAN+rVV10 is typically 20 to 40% too narrow, by our tests, and can be under half the real one."]}, "run_times": {"this_property": ["HSE06 single point with band energies (20 atoms, 36 k-points, bands at 6 k-points): 41 s on 32 vCPUs (AMD EPYC).", "r²SCAN+rVV10 single point with independent-particle optics, 2 runs (20 atoms, 36 k-points): 21 s (1 k-point for the optics, 50 empty bands) and 4.0 min (111 empty bands) on 16 vCPUs (AMD EPYC).", "Together these used 91 vCPU-minutes."]}}